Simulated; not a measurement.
{"material": "amorphous Si₀.₆Hf₀.₄O₁.₇₁N₀.₁₉ on 4H-SiC", "family": "amorphous insulators on GaN and silicon carbide", "design": {"channel": "4H-SiC", "host": "Si", "guest": "Hf", "share": 0.4, "nitrogen": 0.1}, "what": "one periodic stack of amorphous Si₀.₆Hf₀.₄O₁.₇₁N₀.₁₉ and 4H-SiC(0001), with two interfaces", "formula": "Hf14C120H24N8O70Si141", "method": "Quenched from the melt with the learned potential PET-MAD, and partly relaxed in r²SCAN with the channel's inner planes held. The barriers use this stack's line-up, HSE06 edges for the channel, and dielectric-dependent PBE0 edges for the vibrating glass. The channel is two mirrored halves, whose backs are capped with hydrogen and face each other across a gap.", "check_against_measurements": {"summary": "Barriers for holes were compared with 18 photoemission values from three groups, mostly of simple oxides on GaN. A change of insulator within one group's values was 0.63 eV off, against 1.03 eV for predicting no change, but among the metal oxides alone it was hardly better than predicting no change. Barriers for electrons failed the same check (1.6 eV off, no better than no change), and oxynitrides, the interface's own dipole and the other properties are unchecked.", "properties": {"barrier for holes": {"bar": "missed, with an error in a change of 0.63 eV, where 0.5 was allowed and predicting no change gives 1.03", "least_change_taken_as_resolved": "0.65 eV"}}, "failed": {"barrier for electrons": "an error in a change of 1.63 eV, against a bar of 0.50 and 1.60 for predicting no change"}}, "known_limit": "Against 12 measured cases on GaN and SiC, ten of this method's conduction edges were within about 0.8 eV, as often high as low. MgO's was about 3 eV too low, and that of an oxide of Al and Ti 1.5 eV too high. So a change in the barrier for electrons between insulators was no better than predicting none.", "caveats": ["By our own rule, a cell is partly crystallised if its cations' strongest Bragg peak is over half a perfect crystal's. Glassy ones have 0.15 to 0.4 of it, and some lie between.", "The hybrid's gaps of these glasses can miss those of real films by about 2 eV either way. Silica's is 9.9 eV against a measured 8.9 (Afanas'ev and Stesmans, 2000), and MgO's barriers on GaN are 2.3 eV for holes and 0.1 for electrons, against a measured 1.2 and 2.8 (Supardan and colleagues, 2019)."], "against_photoemission": "This very pair wasn't compared. In the check's SiO₂ on 4H-SiC, the insulator's conduction edge over the channel's valence edge is 0.13 eV above one group's measured value, and the barrier for holes is 0.88 eV above one group's measured value. Nitrogen moves the valence edge, and this design may miss by another amount.", "quench_ps": 13.8, "partly_crystallised": false, "strongest_bragg_peak_of_the_cations": 0.178, "barriers_ev": {"electrons": 1.948, "holes": 2.08}, "r2scan_gap_at_one_k_point_ev": 2.053, "largest_force_left_ev_angstrom": 0.04, "structure_from_learned_potential": {"lattice_angstrom": [[9.228, 5.328, 0.0], [-9.228, 5.328, 0.0], [0.0, 0.0, 44.782]], "sites_fractional": [["Si", 0.0044, 0.5024, 0.6104], ["Si", 0.1695, 0.8402, 0.6127], ["Si", 0.9971, 0.9984, 0.6118], ["Si", 0.1664, 0.3354, 0.6101], ["Si", 0.3362, 0.6701, 0.6121], ["Si", 0.3314, 0.1711, 0.6112], ["Si", 0.5002, 0.5017, 0.6106], ["Si", 0.6683, 0.8369, 0.6142], ["Si", 0.5006, 0.998, 0.6124], ["Si", 0.6619, 0.3291, 0.6098], ["Si", 0.8417, 0.6617, 0.6156], ["Si", 0.829, 0.1715, 0.6145], ["C", 0.1699, 0.6726, 0.5981], ["C", 0.3356, 0.005, 0.5986], ["C", 0.1633, 0.1652, 0.5973], ["C", 0.3337, 0.5026, 0.5969], ["C", 0.5033, 0.8335, 0.5977], ["C", 0.4981, 0.3344, 0.5969], ["C", 0.6732, 0.6692, 0.6013], ["C", 0.8329, 0.0042, 0.5996], ["C", 0.6658, 0.165, 0.5974], ["C", 0.8331, 0.4979, 0.598], ["C", 0.9986, 0.8319, 0.5989], ["C", 0.9982, 0.3324, 0.5983], ["Si", 0.1676, 0.6683, 0.5559], ["Si", 0.3338, 0.0009, 0.556], ["Si", 0.1658, 0.1659, 0.5553], ["Si", 0.3335, 0.5008, 0.5553], ["Si", 0.5009, 0.8333, 0.5559], ["Si", 0.4992, 0.333, 0.5551], ["Si", 0.6686, 0.6677, 0.5569], ["Si", 0.8328, 0.0011, 0.5565], ["Si", 0.6668, 0.1658, 0.5556], ["Si", 0.8333, 0.5003, 0.5558], ["Si", 0.9992, 0.8324, 0.5562], ["Si", 0.999, 0.3325, 0.5558], ["C", 0.1667, 0.5, 0.5418], ["C", 0.3333, 0.8333, 0.5418], ["C", 0.1667, 1.0, 0.5418], ["C", 0.3333, 0.3333, 0.5418], ["C", 0.5, 0.6667, 0.5418], ["C", 0.5, 0.1667, 0.5418], ["C", 0.6667, 0.5, 0.5418], ["C", 0.8333, 0.8333, 0.5418], ["C", 0.6667, 1.0, 0.5418], ["C", 0.8333, 0.3333, 0.5418], ["C", 0.0, 0.6667, 0.5418], ["C", 0.0, 0.1667, 0.5418], ["Si", 0.1667, 0.5, 0.4995], ["Si", 0.3333, 0.8333, 0.4995], ["Si", 0.1667, 1.0, 0.4995], ["Si", 0.3333, 0.3333, 0.4995], ["Si", 0.5, 0.6667, 0.4995], ["Si", 0.5, 0.1667, 0.4995], ["Si", 0.6667, 0.5, 0.4995], ["Si", 0.8333, 0.8333, 0.4995], ["Si", 0.6667, 1.0, 0.4995], ["Si", 0.8333, 0.3333, 0.4995], ["Si", 0.0, 0.6667, 0.4995], ["Si", 0.0, 0.1667, 0.4995], ["C", 0.1667, 0.6667, 0.4854], ["C", 0.3333, 0.0, 0.4854], ["C", 0.1667, 0.1667, 0.4854], ["C", 0.3333, 0.5, 0.4854], ["C", 0.5, 0.8333, 0.4854], ["C", 0.5, 0.3333, 0.4854], ["C", 0.6667, 0.6667, 0.4854], ["C", 0.8333, 0.0, 0.4854], ["C", 0.6667, 0.1667, 0.4854], ["C", 0.8333, 0.5, 0.4854], ["C", 0.0, 0.8333, 0.4854], ["C", 0.0, 0.3333, 0.4854], ["Si", 0.1667, 0.6667, 0.4433], ["Si", 0.3333, 0.0, 0.4433], ["Si", 0.1667, 0.1667, 0.4433], ["Si", 0.3333, 0.5, 0.4433], ["Si", 0.5, 0.8333, 0.4433], ["Si", 0.5, 0.3333, 0.4433], ["Si", 0.6667, 0.6667, 0.4433], ["Si", 0.8333, 0.0, 0.4433], ["Si", 0.6667, 0.1667, 0.4433], ["Si", 0.8333, 0.5, 0.4433], ["Si", 0.0, 0.8333, 0.4433], ["Si", 0.0, 0.3333, 0.4433], ["C", 1.0, 0.5, 0.4293], ["C", 0.1667, 0.8333, 0.4293], ["C", 0.0, 0.0, 0.4293], ["C", 0.1667, 0.3333, 0.4293], ["C", 0.3333, 0.6667, 0.4293], ["C", 0.3333, 0.1667, 0.4293], ["C", 0.5, 0.5, 0.4293], ["C", 0.6667, 0.8333, 0.4293], ["C", 0.5, 1.0, 0.4293], ["C", 0.6667, 0.3333, 0.4293], ["C", 0.8333, 0.6667, 0.4293], ["C", 0.8333, 0.1667, 0.4293], ["Si", 1.0, 0.5, 0.387], ["Si", 0.1667, 0.8333, 0.387], ["Si", 0.0, 0.0, 0.387], ["Si", 0.1667, 0.3333, 0.387], ["Si", 0.3333, 0.6667, 0.387], ["Si", 0.3333, 0.1667, 0.387], ["Si", 0.5, 0.5, 0.387], ["Si", 0.6667, 0.8333, 0.387], ["Si", 0.5, 1.0, 0.387], ["Si", 0.6667, 0.3333, 0.387], ["Si", 0.8333, 0.6667, 0.387], ["Si", 0.8333, 0.1667, 0.387], ["C", 0.1667, 0.6667, 0.373], ["C", 0.3333, 0.0, 0.373], ["C", 0.1667, 0.1667, 0.373], ["C", 0.3333, 0.5, 0.373], ["C", 0.5, 0.8333, 0.373], ["C", 0.5, 0.3333, 0.373], ["C", 0.6667, 0.6667, 0.373], ["C", 0.8333, 0.0, 0.373], ["C", 0.6667, 0.1667, 0.373], ["C", 0.8333, 0.5, 0.373], ["C", 0.0, 0.8333, 0.373], ["C", 0.0, 0.3333, 0.373], ["H", 0.1667, 0.6667, 0.3491], ["H", 0.3333, 0.0, 0.3491], ["H", 0.1667, 0.1667, 0.3491], ["H", 0.3333, 0.5, 0.3491], ["H", 0.5, 0.8333, 0.3491], ["H", 0.5, 0.3333, 0.3491], ["H", 0.6667, 0.6667, 0.3491], ["H", 0.8333, 0.0, 0.3491], ["H", 0.6667, 0.1667, 0.3491], ["H", 0.8333, 0.5, 0.3491], ["H", 0.0, 0.8333, 0.3491], ["H", 0.0, 0.3333, 0.3491], ["Si", 0.9938, 0.5005, 0.9993], ["Si", 0.1741, 0.8431, 0.9967], ["Si", 0.9938, 0.0017, 0.9979], ["Si", 0.1603, 0.3303, 0.9988], ["Si", 0.3262, 0.669, 0.9993], ["Si", 0.3226, 0.1677, 0.9992], ["Si", 0.4976, 0.5022, 0.0066], ["Si", 0.6648, 0.8401, 0.9999], ["Si", 0.5, 0.0065, 0.0016], ["Si", 0.6646, 0.3336, 0.0005], ["Si", 0.832, 0.6627, 0.9974], ["Si", 0.8308, 0.169, 0.0022], ["C", 0.1625, 0.6705, 0.0129], ["C", 0.3323, 0.0061, 0.0141], ["C", 0.1595, 0.1662, 0.0144], ["C", 0.329, 0.5011, 0.0127], ["C", 0.4957, 0.8337, 0.0135], ["C", 0.4949, 0.3333, 0.0133], ["C", 0.6662, 0.6704, 0.0124], ["C", 0.8306, 0.0002, 0.0152], ["C", 0.6652, 0.1696, 0.0155], ["C", 0.8294, 0.5002, 0.0149], ["C", 0.0001, 0.8349, 0.0106], ["C", 0.9996, 0.3369, 0.014], ["Si", 0.1656, 0.6682, 0.0555], ["Si", 0.3322, 0.0006, 0.0561], ["Si", 0.1644, 0.1656, 0.0561], ["Si", 0.3319, 0.5, 0.0565], ["Si", 0.4993, 0.8336, 0.0561], ["Si", 0.499, 0.3326, 0.0566], ["Si", 0.6677, 0.6679, 0.0563], ["Si", 0.8334, 0.0001, 0.0565], ["Si", 0.6668, 0.1674, 0.0569], ["Si", 0.8334, 0.5003, 0.0562], ["Si", 0.0008, 0.8336, 0.0546], ["Si", 1.0, 0.3338, 0.0561], ["C", 0.1667, 0.5, 0.0702], ["C", 0.3333, 0.8333, 0.0702], ["C", 0.1667, 1.0, 0.0702], ["C", 0.3333, 0.3333, 0.0702], ["C", 0.5, 0.6667, 0.0702], ["C", 0.5, 0.1667, 0.0702], ["C", 0.6667, 0.5, 0.0702], ["C", 0.8333, 0.8333, 0.0702], ["C", 0.6667, 1.0, 0.0702], ["C", 0.8333, 0.3333, 0.0702], ["C", 0.0, 0.6667, 0.0702], ["C", 0.0, 0.1667, 0.0702], ["Si", 0.1667, 0.5, 0.1124], ["Si", 0.3333, 0.8333, 0.1124], ["Si", 0.1667, 1.0, 0.1124], ["Si", 0.3333, 0.3333, 0.1124], ["Si", 0.5, 0.6667, 0.1124], ["Si", 0.5, 0.1667, 0.1124], ["Si", 0.6667, 0.5, 0.1124], ["Si", 0.8333, 0.8333, 0.1124], ["Si", 0.6667, 1.0, 0.1124], ["Si", 0.8333, 0.3333, 0.1124], ["Si", 0.0, 0.6667, 0.1124], ["Si", 0.0, 0.1667, 0.1124], ["C", 0.1667, 0.6667, 0.1265], ["C", 0.3333, 0.0, 0.1265], ["C", 0.1667, 0.1667, 0.1265], ["C", 0.3333, 0.5, 0.1265], ["C", 0.5, 0.8333, 0.1265], ["C", 0.5, 0.3333, 0.1265], ["C", 0.6667, 0.6667, 0.1265], ["C", 0.8333, 0.0, 0.1265], ["C", 0.6667, 0.1667, 0.1265], ["C", 0.8333, 0.5, 0.1265], ["C", 0.0, 0.8333, 0.1265], ["C", 0.0, 0.3333, 0.1265], ["Si", 0.1667, 0.6667, 0.1687], ["Si", 0.3333, 0.0, 0.1687], ["Si", 0.1667, 0.1667, 0.1687], ["Si", 0.3333, 0.5, 0.1687], ["Si", 0.5, 0.8333, 0.1687], ["Si", 0.5, 0.3333, 0.1687], ["Si", 0.6667, 0.6667, 0.1687], ["Si", 0.8333, 0.0, 0.1687], ["Si", 0.6667, 0.1667, 0.1687], ["Si", 0.8333, 0.5, 0.1687], ["Si", 0.0, 0.8333, 0.1687], ["Si", 0.0, 0.3333, 0.1687], ["C", 1.0, 0.5, 0.1826], ["C", 0.1667, 0.8333, 0.1826], ["C", 0.0, 0.0, 0.1826], ["C", 0.1667, 0.3333, 0.1826], ["C", 0.3333, 0.6667, 0.1826], ["C", 0.3333, 0.1667, 0.1826], ["C", 0.5, 0.5, 0.1826], ["C", 0.6667, 0.8333, 0.1826], ["C", 0.5, 1.0, 0.1826], ["C", 0.6667, 0.3333, 0.1826], ["C", 0.8333, 0.6667, 0.1826], ["C", 0.8333, 0.1667, 0.1826], ["Si", 1.0, 0.5, 0.2249], ["Si", 0.1667, 0.8333, 0.2249], ["Si", 0.0, 0.0, 0.2249], ["Si", 0.1667, 0.3333, 0.2249], ["Si", 0.3333, 0.6667, 0.2249], ["Si", 0.3333, 0.1667, 0.2249], ["Si", 0.5, 0.5, 0.2249], ["Si", 0.6667, 0.8333, 0.2249], ["Si", 0.5, 1.0, 0.2249], ["Si", 0.6667, 0.3333, 0.2249], ["Si", 0.8333, 0.6667, 0.2249], ["Si", 0.8333, 0.1667, 0.2249], ["C", 0.1667, 0.6667, 0.239], ["C", 0.3333, 0.0, 0.239], ["C", 0.1667, 0.1667, 0.239], ["C", 0.3333, 0.5, 0.239], ["C", 0.5, 0.8333, 0.239], ["C", 0.5, 0.3333, 0.239], ["C", 0.6667, 0.6667, 0.239], ["C", 0.8333, 0.0, 0.239], ["C", 0.6667, 0.1667, 0.239], ["C", 0.8333, 0.5, 0.239], ["C", 0.0, 0.8333, 0.239], ["C", 0.0, 0.3333, 0.239], ["H", 0.1667, 0.6667, 0.2629], ["H", 0.3333, 0.0, 0.2629], ["H", 0.1667, 0.1667, 0.2629], ["H", 0.3333, 0.5, 0.2629], ["H", 0.5, 0.8333, 0.2629], ["H", 0.5, 0.3333, 0.2629], ["H", 0.6667, 0.6667, 0.2629], ["H", 0.8333, 0.0, 0.2629], ["H", 0.6667, 0.1667, 0.2629], ["H", 0.8333, 0.5, 0.2629], ["H", 0.0, 0.8333, 0.2629], ["H", 0.0, 0.3333, 0.2629], ["N", 0.1828, 0.7595, 0.7585], ["O", 0.561, 0.3877, 0.8519], ["O", 0.5993, 0.1738, 0.6974], ["O", 0.9553, 0.6417, 0.9096], ["O", 0.6584, 0.3291, 0.9648], ["O", 0.2175, 0.8752, 0.9602], ["Si", 0.8866, 0.2119, 0.8989], ["O", 0.8698, 0.2571, 0.8092], ["O", 0.8227, 0.4114, 0.6879], ["O", 0.9223, 0.7467, 0.7579], ["O", 0.1924, 0.6022, 0.9022], ["O", 0.1384, 0.9901, 0.7735], ["Si", 0.5688, 0.5976, 0.9049], ["O", 0.6204, 0.3891, 0.7521], ["O", 0.6507, 0.9378, 0.7051], ["Hf", 0.1626, 0.5906, 0.731], ["Si", 0.4396, 0.0929, 0.7122], ["O", 0.1087, 0.0106, 0.8331], ["Hf", 0.8118, 0.4657, 0.9372], ["Hf", 0.2114, 0.2582, 0.7264], ["O", 0.5, 0.9858, 0.648], ["O", 0.0507, 0.6927, 0.8106], ["O", 0.8162, 0.0528, 0.9155], ["Si", 0.3749, 0.9637, 0.9411], ["O", 0.6099, 0.4671, 0.9124], ["Hf", 0.449, 0.825, 0.6801], ["O", 0.0145, 0.5054, 0.6464], ["Si", 0.6244, 0.3229, 0.8275], ["Si", 0.3308, 0.3548, 0.661], ["N", 0.4174, 0.5859, 0.9201], ["N", 0.976, 0.0142, 0.9593], ["O", 0.3149, 0.1934, 0.6487], ["O", 0.6627, 0.2232, 0.8485], ["Si", 0.0653, 0.0367, 0.8008], ["O", 0.5026, 0.0148, 0.9656], ["Si", 0.4776, 0.2519, 0.7665], ["O", 0.9741, 0.4905, 0.9634], ["O", 0.0392, 0.1062, 0.6999], ["Si", 0.6827, 0.952, 0.7416], ["N", 0.779, 0.4693, 0.8142], ["O", 0.99, 0.9932, 0.6494], ["O", 0.5601, 0.893, 0.7674], ["Si", 0.0861, 0.6602, 0.8859], ["O", 0.7624, 0.8555, 0.743], ["Hf", 0.1542, 0.1749, 0.9349], ["O", 0.0888, 0.8923, 0.7169], ["Si", 0.1792, 0.9926, 0.8648], ["O", 0.4526, 0.4548, 0.8059], ["Si", 0.5243, 0.8663, 0.8039], ["O", 0.8215, 0.1538, 0.9663], ["Hf", 0.1563, 0.9933, 0.6793], ["O", 0.0778, 0.0133, 0.8921], ["O", 0.3503, 0.6775, 0.7121], ["O", 0.6795, 0.8554, 0.6513], ["Si", 0.9184, 0.6058, 0.8357], ["O", 0.8175, 0.6362, 0.962], ["O", 0.9937, 0.5426, 0.8594], ["Hf", 0.7999, 0.5247, 0.7707], ["O", 0.8557, 0.1603, 0.864], ["O", 0.0647, 0.2851, 0.9044], ["Si", 0.8183, 0.0137, 0.9502], ["O", 0.3446, 0.1147, 0.8621], ["O", 0.2033, 0.5649, 0.7912], ["O", 0.4981, 0.5705, 0.8705], ["O", 0.4807, 0.4811, 0.6469], ["O", 0.2975, 0.168, 0.9634], ["Si", 0.7166, 0.2589, 0.6715], ["Hf", 0.4735, 0.2617, 0.8911], ["O", 0.6454, 0.0079, 0.821], ["O", 0.2208, 0.4154, 0.8427], ["O", 0.5163, 0.2297, 0.8005], ["O", 0.6789, 0.8645, 0.9634], ["O", 0.9311, 0.457, 0.7547], ["O", 0.3472, 0.6796, 0.6481], ["O", 0.7222, 0.7473, 0.9066], ["Hf", 0.8413, 0.024, 0.6763], ["O", 0.358, 0.8353, 0.8085], ["Hf", 0.2603, 0.4444, 0.8851], ["O", 0.3254, 0.149, 0.704], ["Hf", 0.9131, 0.7935, 0.8903], ["N", 0.1401, 0.3816, 0.7455], ["O", 0.3312, 0.3903, 0.6953], ["Si", 0.8139, 0.804, 0.7717], ["N", 0.8122, 0.1771, 0.6549], ["O", 0.8725, 0.6448, 0.6523], ["O", 0.3046, 0.6639, 0.9635], ["O", 0.891, 0.9328, 0.7954], ["Hf", 0.6102, 0.6021, 0.8312], ["Hf", 0.2586, 0.4101, 0.7998], ["O", 0.7036, 0.6529, 0.7862], ["O", 0.1694, 0.8651, 0.6487], ["Si", 0.7633, 0.1596, 0.8357], ["Si", 0.9443, 0.5594, 0.6719], ["O", 0.0919, 0.1988, 0.7943], ["O", 0.184, 0.3411, 0.6465], ["N", 0.835, 0.6945, 0.8503], ["N", 0.1371, 0.8233, 0.873], ["O", 0.8256, 0.3166, 0.9096], ["O", 0.3127, 0.2968, 0.9015], ["O", 0.4545, 0.109, 0.7482], ["O", 0.0603, 0.6332, 0.6983], ["O", 0.6434, 0.3084, 0.6457], ["Si", 0.2009, 0.7164, 0.7944], ["Si", 0.3376, 0.6802, 0.9281], ["O", 0.3556, 0.9306, 0.6993], ["O", 0.3393, 0.2747, 0.7612], ["O", 0.5428, 0.7379, 0.8175], ["O", 0.4123, 0.0987, 0.9196], ["Si", 0.1011, 0.8543, 0.7509], ["Hf", 0.9447, 0.2869, 0.768], ["O", 0.1638, 0.3258, 0.9627], ["O", 0.39, 0.8469, 0.9202], ["O", 0.8024, 0.1209, 0.7453]]}, "structure_after_r2scan": {"lattice_angstrom": [[9.228, 5.328, 0.0], [-9.228, 5.328, 0.0], [0.0, 0.0, 44.782]], "sites_fractional": [["Si", 0.0046, 0.4991, 0.6103], ["Si", 0.1698, 0.8368, 0.6121], ["Si", 0.9962, 0.9953, 0.6109], ["Si", 0.1673, 0.3328, 0.6104], ["Si", 0.3355, 0.6659, 0.6117], ["Si", 0.3317, 0.1675, 0.6109], ["Si", 0.4997, 0.4984, 0.6111], ["Si", 0.6673, 0.8332, 0.614], ["Si", 0.4995, 0.9938, 0.6128], ["Si", 0.6619, 0.3261, 0.61], ["Si", 0.8436, 0.6583, 0.616], ["Si", 0.8294, 0.1689, 0.6143], ["C", 0.1693, 0.6692, 0.5979], ["C", 0.336, 0.0022, 0.5984], ["C", 0.1634, 0.1628, 0.5973], ["C", 0.334, 0.4994, 0.5969], ["C", 0.5025, 0.8304, 0.5976], ["C", 0.4987, 0.3324, 0.5971], ["C", 0.6733, 0.6658, 0.6018], ["C", 0.8319, 0.0012, 0.5993], ["C", 0.6649, 0.162, 0.5975], ["C", 0.8332, 0.4947, 0.5981], ["C", 0.9987, 0.8292, 0.5987], ["C", 0.9993, 0.3299, 0.5982], ["Si", 0.1676, 0.6677, 0.5558], ["Si", 0.3341, 0.0006, 0.556], ["Si", 0.1659, 0.1656, 0.5554], ["Si", 0.3335, 0.5003, 0.5554], ["Si", 0.5009, 0.8329, 0.5559], ["Si", 0.4993, 0.3327, 0.5553], ["Si", 0.6686, 0.6669, 0.5571], ["Si", 0.8324, 0.0007, 0.5564], ["Si", 0.6666, 0.1652, 0.5558], ["Si", 0.8332, 0.4997, 0.5559], ["Si", 0.999, 0.8317, 0.5562], ["Si", 0.9992, 0.3319, 0.5558], ["C", 0.1667, 0.5, 0.5418], ["C", 0.3333, 0.8333, 0.5418], ["C", 0.1667, 1.0, 0.5418], ["C", 0.3333, 0.3333, 0.5418], ["C", 0.5, 0.6667, 0.5418], ["C", 0.5, 0.1667, 0.5418], ["C", 0.6667, 0.5, 0.5418], ["C", 0.8333, 0.8333, 0.5418], ["C", 0.6667, 1.0, 0.5418], ["C", 0.8333, 0.3333, 0.5418], ["C", 0.0, 0.6667, 0.5418], ["C", 0.0, 0.1667, 0.5418], ["Si", 0.1667, 0.5, 0.4995], ["Si", 0.3333, 0.8333, 0.4995], ["Si", 0.1667, 1.0, 0.4995], ["Si", 0.3333, 0.3333, 0.4995], ["Si", 0.5, 0.6667, 0.4995], ["Si", 0.5, 0.1667, 0.4995], ["Si", 0.6667, 0.5, 0.4995], ["Si", 0.8333, 0.8333, 0.4995], ["Si", 0.6667, 1.0, 0.4995], ["Si", 0.8333, 0.3333, 0.4995], ["Si", 0.0, 0.6667, 0.4995], ["Si", 0.0, 0.1667, 0.4995], ["C", 0.1667, 0.6667, 0.4854], ["C", 0.3333, 0.0, 0.4854], ["C", 0.1667, 0.1667, 0.4854], ["C", 0.3333, 0.5, 0.4854], ["C", 0.5, 0.8333, 0.4854], ["C", 0.5, 0.3333, 0.4854], ["C", 0.6667, 0.6667, 0.4854], ["C", 0.8333, 0.0, 0.4854], ["C", 0.6667, 0.1667, 0.4854], ["C", 0.8333, 0.5, 0.4854], ["C", 0.0, 0.8333, 0.4854], ["C", 0.0, 0.3333, 0.4854], ["Si", 0.1667, 0.6667, 0.4433], ["Si", 0.3333, 0.0, 0.4433], ["Si", 0.1667, 0.1667, 0.4433], ["Si", 0.3333, 0.5, 0.4433], ["Si", 0.5, 0.8333, 0.4433], ["Si", 0.5, 0.3333, 0.4433], ["Si", 0.6667, 0.6667, 0.4433], ["Si", 0.8333, 0.0, 0.4433], ["Si", 0.6667, 0.1667, 0.4433], ["Si", 0.8333, 0.5, 0.4433], ["Si", 0.0, 0.8333, 0.4433], ["Si", 0.0, 0.3333, 0.4433], ["C", 1.0, 0.5, 0.4293], ["C", 0.1667, 0.8333, 0.4293], ["C", 0.0, 0.0, 0.4293], ["C", 0.1667, 0.3333, 0.4293], ["C", 0.3333, 0.6667, 0.4293], ["C", 0.3333, 0.1667, 0.4293], ["C", 0.5, 0.5, 0.4293], ["C", 0.6667, 0.8333, 0.4293], ["C", 0.5, 1.0, 0.4293], ["C", 0.6667, 0.3333, 0.4293], ["C", 0.8333, 0.6667, 0.4293], ["C", 0.8333, 0.1667, 0.4293], ["Si", 1.0, 0.5, 0.387], ["Si", 0.1667, 0.8333, 0.387], ["Si", 0.0, 0.0, 0.387], ["Si", 0.1667, 0.3333, 0.387], ["Si", 0.3333, 0.6667, 0.387], ["Si", 0.3333, 0.1667, 0.387], ["Si", 0.5, 0.5, 0.387], ["Si", 0.6667, 0.8333, 0.387], ["Si", 0.5, 1.0, 0.387], ["Si", 0.6667, 0.3333, 0.387], ["Si", 0.8333, 0.6667, 0.387], ["Si", 0.8333, 0.1667, 0.387], ["C", 0.1667, 0.6667, 0.373], ["C", 0.3333, 0.0, 0.373], ["C", 0.1667, 0.1667, 0.373], ["C", 0.3333, 0.5, 0.373], ["C", 0.5, 0.8333, 0.373], ["C", 0.5, 0.3333, 0.373], ["C", 0.6667, 0.6667, 0.373], ["C", 0.8333, 0.0, 0.373], ["C", 0.6667, 0.1667, 0.373], ["C", 0.8333, 0.5, 0.373], ["C", 0.0, 0.8333, 0.373], ["C", 0.0, 0.3333, 0.373], ["H", 0.1667, 0.6667, 0.3491], ["H", 0.3333, 0.0, 0.3491], ["H", 0.1667, 0.1667, 0.3491], ["H", 0.3333, 0.5, 0.3491], ["H", 0.5, 0.8333, 0.3491], ["H", 0.5, 0.3333, 0.3491], ["H", 0.6667, 0.6667, 0.3491], ["H", 0.8333, 0.0, 0.3491], ["H", 0.6667, 0.1667, 0.3491], ["H", 0.8333, 0.5, 0.3491], ["H", 0.0, 0.8333, 0.3491], ["H", 0.0, 0.3333, 0.3491], ["Si", 0.9959, 0.4996, 0.9991], ["Si", 0.1761, 0.8417, 0.9968], ["Si", 0.998, 0.0027, 0.998], ["Si", 0.1638, 0.3329, 0.0002], ["Si", 0.3293, 0.6678, 0.9993], ["Si", 0.3275, 0.169, 0.9997], ["Si", 0.5001, 0.5019, 0.0067], ["Si", 0.6678, 0.8395, 0.9998], ["Si", 0.5019, 0.0053, 0.0014], ["Si", 0.6674, 0.3332, 0.0003], ["Si", 0.8338, 0.6615, 0.9969], ["Si", 0.8321, 0.1679, 0.0021], ["C", 0.1651, 0.6695, 0.0127], ["C", 0.3344, 0.0055, 0.0141], ["C", 0.163, 0.167, 0.0146], ["C", 0.3323, 0.502, 0.0136], ["C", 0.4982, 0.8333, 0.0133], ["C", 0.4984, 0.3339, 0.0137], ["C", 0.6686, 0.6702, 0.0123], ["C", 0.8333, 0.0002, 0.0152], ["C", 0.6668, 0.1686, 0.0153], ["C", 0.8319, 0.5001, 0.0147], ["C", 0.0021, 0.8345, 0.0103], ["C", 0.0004, 0.336, 0.0141], ["Si", 0.1659, 0.6679, 0.0553], ["Si", 0.3325, 0.0005, 0.0559], ["Si", 0.1648, 0.1656, 0.0561], ["Si", 0.3326, 0.5002, 0.0568], ["Si", 0.4996, 0.8334, 0.0558], ["Si", 0.4996, 0.3327, 0.0567], ["Si", 0.6678, 0.6677, 0.0563], ["Si", 0.8337, 0.0001, 0.0564], ["Si", 0.667, 0.1672, 0.0567], ["Si", 0.8338, 0.5002, 0.056], ["Si", 0.0011, 0.8333, 0.0544], ["Si", 0.9998, 0.3335, 0.0561], ["C", 0.1667, 0.5, 0.0702], ["C", 0.3333, 0.8333, 0.0702], ["C", 0.1667, 1.0, 0.0702], ["C", 0.3333, 0.3333, 0.0702], ["C", 0.5, 0.6667, 0.0702], ["C", 0.5, 0.1667, 0.0702], ["C", 0.6667, 0.5, 0.0702], ["C", 0.8333, 0.8333, 0.0702], ["C", 0.6667, 1.0, 0.0702], ["C", 0.8333, 0.3333, 0.0702], ["C", 0.0, 0.6667, 0.0702], ["C", 0.0, 0.1667, 0.0702], ["Si", 0.1667, 0.5, 0.1124], ["Si", 0.3333, 0.8333, 0.1124], ["Si", 0.1667, 1.0, 0.1124], ["Si", 0.3333, 0.3333, 0.1124], ["Si", 0.5, 0.6667, 0.1124], ["Si", 0.5, 0.1667, 0.1124], ["Si", 0.6667, 0.5, 0.1124], ["Si", 0.8333, 0.8333, 0.1124], ["Si", 0.6667, 1.0, 0.1124], ["Si", 0.8333, 0.3333, 0.1124], ["Si", 0.0, 0.6667, 0.1124], ["Si", 0.0, 0.1667, 0.1124], ["C", 0.1667, 0.6667, 0.1265], ["C", 0.3333, 0.0, 0.1265], ["C", 0.1667, 0.1667, 0.1265], ["C", 0.3333, 0.5, 0.1265], ["C", 0.5, 0.8333, 0.1265], ["C", 0.5, 0.3333, 0.1265], ["C", 0.6667, 0.6667, 0.1265], ["C", 0.8333, 0.0, 0.1265], ["C", 0.6667, 0.1667, 0.1265], ["C", 0.8333, 0.5, 0.1265], ["C", 0.0, 0.8333, 0.1265], ["C", 0.0, 0.3333, 0.1265], ["Si", 0.1667, 0.6667, 0.1687], ["Si", 0.3333, 0.0, 0.1687], ["Si", 0.1667, 0.1667, 0.1687], ["Si", 0.3333, 0.5, 0.1687], ["Si", 0.5, 0.8333, 0.1687], ["Si", 0.5, 0.3333, 0.1687], ["Si", 0.6667, 0.6667, 0.1687], ["Si", 0.8333, 0.0, 0.1687], ["Si", 0.6667, 0.1667, 0.1687], ["Si", 0.8333, 0.5, 0.1687], ["Si", 0.0, 0.8333, 0.1687], ["Si", 0.0, 0.3333, 0.1687], ["C", 1.0, 0.5, 0.1826], ["C", 0.1667, 0.8333, 0.1826], ["C", 0.0, 0.0, 0.1826], ["C", 0.1667, 0.3333, 0.1826], ["C", 0.3333, 0.6667, 0.1826], ["C", 0.3333, 0.1667, 0.1826], ["C", 0.5, 0.5, 0.1826], ["C", 0.6667, 0.8333, 0.1826], ["C", 0.5, 1.0, 0.1826], ["C", 0.6667, 0.3333, 0.1826], ["C", 0.8333, 0.6667, 0.1826], ["C", 0.8333, 0.1667, 0.1826], ["Si", 1.0, 0.5, 0.2249], ["Si", 0.1667, 0.8333, 0.2249], ["Si", 0.0, 0.0, 0.2249], ["Si", 0.1667, 0.3333, 0.2249], ["Si", 0.3333, 0.6667, 0.2249], ["Si", 0.3333, 0.1667, 0.2249], ["Si", 0.5, 0.5, 0.2249], ["Si", 0.6667, 0.8333, 0.2249], ["Si", 0.5, 1.0, 0.2249], ["Si", 0.6667, 0.3333, 0.2249], ["Si", 0.8333, 0.6667, 0.2249], ["Si", 0.8333, 0.1667, 0.2249], ["C", 0.1667, 0.6667, 0.239], ["C", 0.3333, 0.0, 0.239], ["C", 0.1667, 0.1667, 0.239], ["C", 0.3333, 0.5, 0.239], ["C", 0.5, 0.8333, 0.239], ["C", 0.5, 0.3333, 0.239], ["C", 0.6667, 0.6667, 0.239], ["C", 0.8333, 0.0, 0.239], ["C", 0.6667, 0.1667, 0.239], ["C", 0.8333, 0.5, 0.239], ["C", 0.0, 0.8333, 0.239], ["C", 0.0, 0.3333, 0.239], ["H", 0.1667, 0.6667, 0.2629], ["H", 0.3333, 0.0, 0.2629], ["H", 0.1667, 0.1667, 0.2629], ["H", 0.3333, 0.5, 0.2629], ["H", 0.5, 0.8333, 0.2629], ["H", 0.5, 0.3333, 0.2629], ["H", 0.6667, 0.6667, 0.2629], ["H", 0.8333, 0.0, 0.2629], ["H", 0.6667, 0.1667, 0.2629], ["H", 0.8333, 0.5, 0.2629], ["H", 0.0, 0.8333, 0.2629], ["H", 0.0, 0.3333, 0.2629], ["N", 0.1927, 0.7559, 0.7565], ["O", 0.5788, 0.3728, 0.8523], ["O", 0.6028, 0.1645, 0.6969], ["O", 0.9644, 0.6335, 0.9084], ["O", 0.6634, 0.3274, 0.9645], ["O", 0.2197, 0.8705, 0.9603], ["Si", 0.8936, 0.2077, 0.8985], ["O", 0.8642, 0.2174, 0.8075], ["O", 0.8226, 0.4064, 0.6878], ["O", 0.9305, 0.7307, 0.7562], ["O", 0.2014, 0.5942, 0.9016], ["O", 0.1366, 0.9933, 0.7622], ["Si", 0.5753, 0.5875, 0.9039], ["O", 0.641, 0.3769, 0.7534], ["O", 0.658, 0.9235, 0.7055], ["Hf", 0.179, 0.5745, 0.7318], ["Si", 0.4448, 0.0728, 0.7123], ["O", 0.1459, 0.9803, 0.8221], ["Hf", 0.8162, 0.4625, 0.9365], ["Hf", 0.2153, 0.2293, 0.7279], ["O", 0.4967, 0.9756, 0.6484], ["O", 0.0562, 0.664, 0.8083], ["O", 0.8219, 0.0488, 0.9153], ["Si", 0.3756, 0.9547, 0.9409], ["O", 0.6113, 0.4551, 0.9123], ["Hf", 0.4587, 0.809, 0.6794], ["O", 0.0154, 0.4972, 0.6462], ["Si", 0.6338, 0.3015, 0.8274], ["Si", 0.3305, 0.346, 0.6614], ["N", 0.4242, 0.5789, 0.9188], ["N", 0.9863, 0.0213, 0.9593], ["O", 0.3151, 0.1865, 0.6486], ["O", 0.6622, 0.1927, 0.8475], ["Si", 0.0812, 0.0255, 0.795], ["O", 0.5037, 0.0111, 0.9654], ["Si", 0.494, 0.2408, 0.7666], ["O", 0.9775, 0.4887, 0.9632], ["O", 0.038, 0.0882, 0.7], ["Si", 0.6899, 0.9325, 0.7419], ["N", 0.7914, 0.4422, 0.8138], ["O", 0.9853, 0.988, 0.6483], ["O", 0.573, 0.8888, 0.7684], ["Si", 0.0944, 0.6501, 0.8851], ["O", 0.7519, 0.821, 0.7436], ["Hf", 0.1665, 0.1919, 0.9372], ["O", 0.0792, 0.8562, 0.7108], ["Si", 0.1841, 0.9743, 0.8581], ["O", 0.4621, 0.4278, 0.8068], ["Si", 0.5288, 0.8448, 0.8042], ["O", 0.8234, 0.1504, 0.9661], ["Hf", 0.1495, 0.9857, 0.6771], ["O", 0.0622, 0.9939, 0.878], ["O", 0.3624, 0.6564, 0.7113], ["O", 0.6766, 0.8502, 0.6513], ["Si", 0.9271, 0.5825, 0.8345], ["O", 0.8201, 0.6334, 0.9615], ["O", 0.005, 0.5273, 0.8592], ["Hf", 0.8226, 0.5095, 0.771], ["O", 0.868, 0.1538, 0.8639], ["O", 0.0716, 0.2839, 0.9044], ["Si", 0.825, 0.0128, 0.95], ["O", 0.346, 0.1069, 0.8606], ["O", 0.2288, 0.5663, 0.7848], ["O", 0.5016, 0.5514, 0.8696], ["O", 0.4784, 0.4756, 0.6475], ["O", 0.3077, 0.1758, 0.9638], ["Si", 0.7181, 0.254, 0.6711], ["Hf", 0.4705, 0.248, 0.8904], ["O", 0.6513, 0.9682, 0.8253], ["O", 0.2326, 0.416, 0.8399], ["O", 0.5236, 0.2101, 0.8006], ["O", 0.6874, 0.8625, 0.9632], ["O", 0.9457, 0.4343, 0.7549], ["O", 0.3451, 0.6684, 0.6476], ["O", 0.7294, 0.736, 0.9036], ["Hf", 0.8419, 0.0192, 0.6763], ["O", 0.3655, 0.8234, 0.8084], ["Hf", 0.268, 0.4388, 0.8827], ["O", 0.3216, 0.1171, 0.704], ["Hf", 0.9212, 0.7834, 0.8864], ["N", 0.1544, 0.3625, 0.7462], ["O", 0.3293, 0.3622, 0.6962], ["Si", 0.821, 0.7829, 0.7712], ["N", 0.8127, 0.1718, 0.6547], ["O", 0.8807, 0.6414, 0.6527], ["O", 0.3111, 0.6557, 0.9633], ["O", 0.9051, 0.92, 0.7931], ["Hf", 0.617, 0.5813, 0.8306], ["Hf", 0.2787, 0.4054, 0.7972], ["O", 0.7215, 0.6344, 0.7877], ["O", 0.1725, 0.8604, 0.6481], ["Si", 0.7657, 0.1312, 0.8358], ["Si", 0.9514, 0.5525, 0.6725], ["O", 0.1078, 0.1893, 0.7938], ["O", 0.185, 0.3352, 0.6469], ["N", 0.8423, 0.6715, 0.8482], ["N", 0.1478, 0.812, 0.8713], ["O", 0.8296, 0.3099, 0.9093], ["O", 0.3109, 0.2862, 0.9006], ["O", 0.4668, 0.0981, 0.7479], ["O", 0.07, 0.6102, 0.6989], ["O", 0.6425, 0.3034, 0.6459], ["Si", 0.2134, 0.7096, 0.7918], ["Si", 0.3438, 0.6715, 0.9278], ["O", 0.3742, 0.9082, 0.7024], ["O", 0.3593, 0.269, 0.761], ["O", 0.5326, 0.7019, 0.8139], ["O", 0.4069, 0.0867, 0.9192], ["Si", 0.1034, 0.8388, 0.7454], ["Hf", 0.956, 0.2628, 0.768], ["O", 0.1724, 0.3369, 0.9639], ["O", 0.3944, 0.8384, 0.9206], ["O", 0.8218, 0.0979, 0.744]]}, "definitions": "The barrier for holes is the channel's valence edge less the insulator's, and that for electrons is the insulator's conduction edge less the channel's. By our own rule, the glass's valence edge passes over one filled level for every 20 anions, which in oxides usually puts it 0.2 to 0.7 eV under the highest, and with nitrogen can put it further. Its conduction edge passes over up to as many empty levels that are spread over fewer than ten atoms.", "run_times": ["r²SCAN and HSE06 on the channel's crystal (8 atoms): 8 s on 16 vCPUs (Intel Xeon).", "melt, quench and vibrations of the glass with PET-MAD, 6 runs (110 atoms): 2,284 to 2,902 s each on 4 vCPUs (AMD EPYC).", "r²SCAN relaxation of the glass in the DFT code, 6 runs (110 atoms): 137 to 365 s each on 16 vCPUs (AMD EPYC, Intel Xeon).", "levels of the glass in the DFT code, once with HSE06 and twice with dielectric-dependent PBE0, 6 runs (110 atoms): 372 to 637 s each on 16 vCPUs (AMD EPYC, Intel Xeon).", "melt and quench of the insulator on the channel with PET-MAD, 10 runs (281 atoms): 1,074 to 1,912 s each on 16 vCPUs (AMD EPYC, Intel Xeon).", "r²SCAN relaxation of the stack in the DFT code, 10 runs (377 atoms): 269 to 599 s each on 16 vCPUs (AMD EPYC, Intel Xeon)."]}